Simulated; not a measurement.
{"material": "amorphous Si₄₀Al₃₈Hf₂₂ oxide", "family": "amorphous high-κ oxides", "design": {"base": "Al", "second": "Si", "second_percent": 40, "third": "Hf", "third_percent": 22, "fourth": null, "fourth_percent": 0, "nitrogen": 0}, "nominal_atomic_percent": {"Al": 13.52, "Hf": 7.83, "O": 64.41, "Si": 14.23}, "method": "One cell of this glass, which learned potentials quenched from the melt and DFT then relaxed. One cell's values scatter about the glass's. Springs kept the hot anions from pairing. So fast a quench leaves more disorder than a real glass has, and the composition may really crystallise or unmix. VASP then calculated the cells in r²SCAN+rVV10 at one k-point, without spin. A cell counts as relaxed if no force is over 0.15 eV/Å. A learned potential proposes how the ions follow a strain or a field, and directions in which it slides are pinned. That can leave one cell's modulus a fifth too high. The moduli are Voigt's averages, an upper bound. Neighbours are counted within 1.32 times the cation's usual distance to its three nearest anions, and their means are over the cations. The mean bond length averages each kind of bond's median. The formation energy is from the elements' crystals and molecules, whose runs had their own cutoff and k-meshes, with no correction. The electrons' responses are plain r²SCAN's. The spectrum is of independent electrons on a finer mesh, with the empty bands raised by HSE06's shift. Tauc's line is fitted where α is 30,000 to 200,000 per cm, and no gap is given where it ends well below the cells' lowest transitions. The index is at 633 nm, from ε∞ in a finite field, with that spectrum's dispersion.", "check_against_measurements": {"summary": "Against measurements on dense films and bulk glasses of oxides and oxynitrides, this method's mean error, and its root-mean-square error in a change, were: density 1% low and 5% (45 cases); Young's modulus 18% low and 21% (29 cases); index 1% high and 3% (34 cases); dielectric constant κ 3% low and 37% (76 cases); Tauc gap 13% low and 23% (31 cases, and 1 with no value). Over amorphous materials of all sorts, they were 1% high and 2% for 50 bond lengths, and 1% high and 13% for 53 coordination numbers. No formation energy or thermal conductivity was compared.", "properties": {"density": {"bar": "met", "least_change_taken_as_resolved": "12%"}, "Young's modulus": {"bar": "missed, with an error in a change of 21% (23% among films), against a bar of 11% and 64% for predicting no change", "least_change_taken_as_resolved": "26%"}, "refractive index": {"bar": "missed, with an error in a change of 4.1% among films, against a bar of 3.5% and 19% for predicting no change", "least_change_taken_as_resolved": "7%"}, "dielectric constant κ": {"bar": "missed, with an error in a change of 37% (45% among films), against a bar of 15% and 90% for predicting no change", "least_change_taken_as_resolved": "57%"}, "Tauc gap": {"bar": "missed, with an error in a change of 23%, against a bar of 9% and 39% for predicting no change", "least_change_taken_as_resolved": "26%"}, "mean bond length": {"bar": "missed, with an error in a change of 2.7% among films, against a bar of 2% and 22% for predicting no change", "least_change_taken_as_resolved": "4%"}, "mean coordination number": {"bar": "missed, with an error in a change of 13% (15% among films), against a bar of 10% and 69% for predicting no change", "least_change_taken_as_resolved": "17%"}}}, "atoms_in_the_cell": {"Al": 14, "Hf": 8, "O": 67, "Si": 15}, "density_g_per_cm3": 4.305, "youngs_modulus_gpa": 112.793, "mean_coordination": 4.757, "mean_bond_length_angstrom": 1.837, "formation_energy_ev_per_atom": -3.196, "static_dielectric_constant": 9.199, "refractive_index": 1.701, "tauc_gap_ev": 6.088, "bulk_modulus_gpa": 86.255, "shear_modulus_gpa": 43.989, "electronic_dielectric_constant": 2.843, "hse06_gap_between_levels_at_gamma_ev": 5.895, "failures": [], "structure_from_the_learned_potential": {"cubic_cell_side_angstrom": 10.87, "positions_angstrom": {"Al": [[6.419, 5.636, 5.865], [10.466, 1.129, 3.488], [9.719, 5.204, 7.087], [4.148, 6.316, 8.217], [6.648, 5.444, 8.32], [1.46, 7.475, 7.267], [3.621, 1.456, 8.096], [7.209, 8.794, 5.517], [8.967, 3.735, 9.817], [0.28, 5.688, 3.815], [8.906, 3.191, 1.461], [0.089, 1.08, 9.26], [0.493, 8.83, 3.073], [6.833, 5.309, 2.516]], "Hf": [[9.762, 2.038, 6.776], [9.673, 6.587, 1.171], [1.862, 7.983, 0.301], [5.348, 6.681, 0.251], [1.223, 10.42, 6.15], [2.744, 2.003, 4.771], [5.954, 3.168, 10.489], [6.353, 0.248, 8.295]], "O": [[8.477, 10.066, 1.101], [2.631, 8.964, 7.231], [7.342, 9.579, 9.592], [6.89, 10.147, 4.574], [4.875, 2.376, 1.079], [1.394, 6.962, 8.975], [1.63, 6.153, 4.775], [10.599, 3.743, 6.763], [9.522, 4.567, 0.503], [7.687, 1.454, 7.24], [10.785, 7.149, 2.888], [4.211, 8.602, 3.762], [9.699, 5.028, 4.559], [2.8, 6.166, 7.002], [2.616, 1.153, 6.66], [10.106, 5.191, 8.939], [8.981, 8.024, 8.189], [2.725, 10.711, 4.418], [0.803, 4.545, 2.591], [6.425, 0.898, 2.541], [1.765, 1.646, 9.268], [6.94, 5.004, 4.334], [3.458, 6.94, 0.631], [4.256, 6.022, 4.764], [10.686, 6.647, 6.694], [1.902, 2.925, 0.721], [10.66, 10.484, 2.524], [9.812, 2.402, 8.968], [8.581, 7.738, 0.033], [4.217, 2.126, 3.558], [6.093, 3.964, 6.644], [6.378, 1.771, 4.921], [1.411, 2.027, 3.23], [6.153, 8.477, 0.751], [10.592, 0.216, 10.694], [8.035, 3.664, 2.851], [2.857, 3.87, 5.48], [2.129, 8.99, 2.28], [0.273, 8.89, 7.221], [0.142, 1.16, 5.222], [6.292, 7.405, 4.938], [5.25, 1.636, 7.221], [4.239, 10.623, 8.548], [6.747, 9.084, 7.272], [2.326, 9.411, 9.906], [8.226, 6.301, 2.361], [6.226, 4.901, 0.876], [7.925, 2.67, 0.174], [5.51, 6.297, 7.178], [10.826, 0.474, 7.618], [0.658, 9.189, 4.742], [0.678, 6.211, 0.225], [8.897, 8.426, 5.589], [4.219, 7.895, 9.002], [6.798, 7.008, 9.26], [4.031, 10.812, 2.132], [10.347, 2.319, 1.963], [8.313, 3.124, 5.608], [7.987, 5.701, 6.948], [7.392, 4.128, 9.144], [5.469, 6.53, 2.542], [1.741, 4.364, 9.448], [6.199, 1.297, 9.803], [4.961, 5.297, 9.468], [10.81, 8.668, 0.928], [3.87, 2.751, 9.419], [8.748, 1.059, 3.823]], "Si": [[7.184, 0.726, 3.963], [2.885, 5.469, 5.463], [10.104, 10.156, 0.991], [4.887, 1.348, 2.299], [8.364, 4.163, 4.376], [9.82, 8.061, 6.812], [6.565, 2.442, 6.369], [3.372, 9.236, 8.678], [2.347, 2.966, 10.019], [3.291, 9.812, 3.166], [0.701, 5.599, 9.58], [0.981, 3.069, 2.047], [7.45, 8.286, 8.541], [5.006, 7.224, 3.923], [7.589, 8.978, 0.295]]}}, "structure_relaxed_by_dft": {"cubic_cell_side_angstrom": 10.836, "positions_angstrom": {"Al": [[6.389, 5.671, 5.824], [10.453, 1.124, 3.48], [9.69, 5.183, 7.036], [4.141, 6.304, 8.19], [6.614, 5.383, 8.243], [1.463, 7.448, 7.245], [3.629, 1.447, 8.068], [7.185, 8.786, 5.503], [8.941, 3.714, 9.784], [0.273, 5.676, 3.81], [8.864, 3.166, 1.454], [0.089, 1.064, 9.225], [0.494, 8.796, 3.068], [6.804, 5.278, 2.499]], "Hf": [[9.748, 2.031, 6.746], [9.634, 6.565, 1.174], [1.841, 7.949, 0.279], [5.327, 6.649, 0.23], [1.233, 10.372, 6.144], [2.711, 1.981, 4.765], [5.928, 3.156, 10.432], [6.347, 0.231, 8.264]], "O": [[8.428, 10.038, 1.119], [2.647, 8.925, 7.207], [7.301, 9.537, 9.567], [6.851, 10.164, 4.6], [4.848, 2.379, 1.066], [1.396, 6.945, 8.959], [1.633, 6.141, 4.754], [10.6, 3.732, 6.719], [9.488, 4.543, 0.505], [7.676, 1.445, 7.219], [10.748, 7.128, 2.876], [4.2, 8.578, 3.741], [9.659, 5.03, 4.564], [2.794, 6.14, 6.986], [2.62, 1.125, 6.649], [10.069, 5.171, 8.899], [8.959, 8.003, 8.182], [2.716, 10.671, 4.397], [0.787, 4.522, 2.598], [6.418, 0.924, 2.54], [1.767, 1.626, 9.227], [6.883, 4.968, 4.319], [3.432, 6.906, 0.613], [4.258, 6.0, 4.75], [10.662, 6.626, 6.669], [1.889, 2.921, 0.707], [10.617, 10.44, 2.524], [9.796, 2.396, 8.924], [8.519, 7.707, 0.047], [4.188, 2.109, 3.552], [6.083, 3.999, 6.691], [6.363, 1.841, 4.904], [1.412, 1.998, 3.196], [6.09, 8.461, 0.757], [10.541, 0.225, 10.665], [8.013, 3.645, 2.852], [2.852, 3.851, 5.472], [2.116, 8.963, 2.259], [0.285, 8.86, 7.223], [0.196, 1.172, 5.201], [6.291, 7.395, 4.894], [5.245, 1.647, 7.199], [4.246, 10.591, 8.519], [6.72, 9.039, 7.25], [2.314, 9.399, 9.872], [8.196, 6.278, 2.377], [6.218, 4.872, 0.857], [7.897, 2.646, 0.163], [5.492, 6.326, 7.143], [10.785, 0.45, 7.591], [0.665, 9.141, 4.736], [0.669, 6.17, 0.234], [8.874, 8.43, 5.579], [4.224, 7.87, 9.001], [6.771, 6.947, 9.235], [4.032, 10.773, 2.104], [10.305, 2.301, 1.954], [8.28, 3.157, 5.645], [7.969, 5.713, 6.899], [7.381, 4.1, 9.097], [5.444, 6.5, 2.513], [1.744, 4.347, 9.4], [6.189, 1.273, 9.777], [4.934, 5.25, 9.412], [10.756, 8.631, 0.906], [3.872, 2.736, 9.383], [8.741, 1.084, 3.872]], "Si": [[7.162, 0.767, 3.973], [2.882, 5.449, 5.448], [10.055, 10.122, 0.991], [4.871, 1.351, 2.287], [8.325, 4.159, 4.375], [9.795, 8.041, 6.8], [6.556, 2.467, 6.376], [3.376, 9.211, 8.661], [2.346, 2.949, 9.976], [3.278, 9.782, 3.138], [0.695, 5.574, 9.548], [0.972, 3.053, 2.033], [7.417, 8.233, 8.523], [4.992, 7.202, 3.891], [7.532, 8.955, 0.31]]}}, "run_times": ["melt and quench on the learned potential PET-MAD-S 1.6 (with VASP's single points, to correct its pressure), 6 runs (101 to 104 atoms): 3,355 to 7,280 s each on 4 vCPUs (AMD EPYC, Intel Xeon).", "r²SCAN+rVV10 relaxation in VASP, 6 runs (101 to 104 atoms): 365 to 781 s each on 16 vCPUs (AMD EPYC, Intel Xeon).", "r²SCAN response to a field in VASP, 4 runs (101 to 104 atoms): 1,263 to 2,077 s each on 16 vCPUs (AMD EPYC, Intel Xeon).", "r²SCAN+rVV10 force constants in VASP, 4 runs (101 to 104 atoms): 542 to 841 s each on 16 vCPUs (AMD EPYC).", "r²SCAN+rVV10 elastic constants in VASP, 6 runs (101 to 104 atoms): 840 to 1,162 s each on 16 vCPUs (AMD EPYC).", "HSE06 levels in VASP, 4 runs (101 to 104 atoms): 128 to 267 s each on 16 vCPUs (AMD EPYC).", "r²SCAN optical spectrum in VASP, 4 runs (101 to 104 atoms): 474 to 806 s each on 16 vCPUs (AMD EPYC).", "r²SCAN response to a field in VASP (again, by damped steps, as the Born charges had missed their sum rule) (104 atoms): 2,233 s on 16 vCPUs (AMD EPYC)."]}